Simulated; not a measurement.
{"formula": "Sc3Ni4As4", "space_group": "Immm", "property": "orbital make-up of the electronic states", "method": {"name": "r²SCAN, with Löwdin's projections of the states", "program": "our DFT code", "known_error": "In our tests on 61 crystals, our DFT code and VASP agreed within 0.05 eV on a centre and 1 point on a share nine times in ten, but another choice of orbitals often changes a share by 10 to 60% of itself, and typically moves a centre by 0.1 eV, or by 0.3 for an early metal's d and 0.7 for a metal's p."}, "notes": ["Our DFT code projects the states on free atoms' orbitals, made orthogonal by Löwdin's method, and our own script averages over energy, so counts and shares are approximate.", "A shell's centre is the mean energy of the middle 80% of its filled states, over all its element's atoms, and its marks are the means around their 10% and 90% points. Its count includes its share of the bonds, so a formally empty shell has one too.", "Energies are from the Fermi level, and states are counted down to −12 eV, or −17 for Sc 3d, As 4s and As 4p. A shell may have gaps between its marks, so its centre is a mean and needn't be a level. Weight in a distant band can pull a mark far out, and the centre too.", "Densities of states are of both spins, and are converged to about 5%, except beside narrow peaks and in dips. Those at the Fermi level are averaged over about 0.1 eV, so beside a steep edge they take in its tail.", "The rest of the states lies in shells that aren't named, such as most elements' outer s, or in no orbital, as between the atoms. Most metals' empty p shells aren't projected on, so their neighbours' counts and shares take in part of that weight.", "The d shell of Sc is wide enough to take in part of the neighbours' states, so its weight in the filled states and at the Fermi level can be too high."], "values": {"filled_shells": {"Sc 3d": {"electrons_per_atom": 2.0, "centre_eV": -2.83, "lower_mark_eV": -8.1, "upper_mark_eV": -0.5}, "Ni 3d": {"electrons_per_atom": 8.9, "centre_eV": -2.22, "lower_mark_eV": -4.1, "upper_mark_eV": -1.0}, "As 4s": {"electrons_per_atom": 1.6, "centre_eV": -12.41, "lower_mark_eV": -13.4, "upper_mark_eV": -9.0}, "As 4p": {"electrons_per_atom": 3.9, "centre_eV": -4.64, "lower_mark_eV": -6.7, "upper_mark_eV": -1.7}}, "states_at_the_fermi_level_per_eV_per_atom": 0.36, "mean_states_per_eV_per_atom_in_ranges_from_the_fermi_level": {"−1.5 to 0 eV": 0.67, "−0.3 to 0 eV": 0.44, "0 to 0.3 eV": 0.4, "0 to 1.5 eV": 0.45}, "shares_at_the_fermi_level_percent": {"Ni 3d": 48, "Sc 3d": 26, "As 4p": 19, "As 4s": 2, "the rest": 4}, "states_at_the_fermi_level_per_eV_per_atom_of_its_element": {"Sc 3d": 0.35, "Ni 3d": 0.48, "As 4s": 0.019, "As 4p": 0.19}}, "structure": {"cell": {"a": 3.885, "b": 6.572, "c": 12.783}, "sites": [["Sc", "2a", 0, 0, 0], ["Sc", "4j", 0.5, 0, 0.3735], ["Ni", "8l", 0, 0.3019, 0.3237], ["As", "4h", 0, 0.2077, 0.5], ["As", "4i", 0, 0, 0.2166]], "relaxed_in": "r²SCAN", "starting_structure": "a calculated one from the Open Quantum Materials Database"}, "ground_state": {"method": "r²SCAN", "program": "our DFT code", "energy_above_hull_meV_per_atom": 16, "magnetic_order": "none"}, "notes_on_the_results": {"notes": ["Within 1.5 eV of the Fermi level the density of states, per eV and atom and averaged over about 0.1 eV, is highest (1.59) at the lower end of that range. Within 1.5 eV of the Fermi level it is lowest (0.27) at +0.60 eV."]}, "run_times": {"this_property": ["Our DFT code, r²SCAN single point with density of states (11 atoms, 10×10×10 k-mesh, 18×18×18 k-mesh for the density of states): 67 s on 16 vCPUs (AMD EPYC)."]}}